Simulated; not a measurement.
{"film": "amorphous Ga–Zn oxide (Ga:Zn = 1:5)", "defect": "one H in an oxygen vacancy", "method": "Plane-wave PAW DFT in VASP 6.6.1, with the potentials In_d, Ga_d_GW, Zn, O and H, at 450 eV, in a periodic amorphous cell of about 72 metal atoms, made self-consistent at the one k-point (¼, ¼, ¼). Each run begins with a rough one in PBEsol, which in a charged cell gives a BRMIX warning, as it starts from neutral atoms. Every run is a single point at a structure that r²SCAN relaxed in our DFT code, in a cell that a learned potential had quenched. A defect's structure is a minimum from a search about one site. It needn't be the lowest there, nor its charge the stable one. The cell has one defect for about 100 O, and a uniform background cancels any charge. Its O are matched to the perfect film's by the least movement, which also names any vacant site, and a distance from the defect is from the nearest of that site and its H. r²SCAN and LAK are meta-GGAs, and HSE06 is a screened hybrid. A shift is a core electron's binding energy, as XPS sees it, less its element's mean in the perfect cell. An initial-state shift has no hole, and is that of the depth of r²SCAN's 1s level, for the metals too. A shift with the hole comes from the cost in total energy of taking an electron from one atom's O 1s, In 3d, Ga 2p or Zn 2p shell and out of the cell, while the valence electrons relax, without spin, and the atoms and the other core electrons are held. That cost less the 1s level's depth is set against its mean over eight O, or two atoms of that metal, drawn at random from the perfect cell, and the difference is added to the initial-state shift. A defect's cell is aligned with the perfect one on the levels of the half of the atoms that lie furthest from the defect. The atoms described are any hydroxyl's O, the nearest metal to any H on metal and, where electrons are trapped, the nearby metal or pair of metals whose spheres gain most s electrons in r²SCAN. Beside an H, those must also match the metals that hold the electrons in our DFT code. If that leaves no O or no metal, the most changed one is added, which is that within 4 Å whose 1s level the defect moves most, up or down. In, Ga and Zn count as bonded to O within 2.65, 2.35 and 2.5 Å, and to H within 2.45, 2.2 and 2.25, and H to O within 1.3.", "film's_making": "The film is modelled by 7 cubic, periodic and stoichiometric cells of 150 atoms, with no surface and no hydrogen of their own. A learned potential cooled each from a melt, at 30 K/ps from 1,900 to 700 K, at no pressure. Most compositions were cooled more slowly, but those like this one then tend to crystallise. 1 more of this film's cells was dropped for beginning to crystallise. r²SCAN relaxed the cells to zero pressure, though a cube keeps a shear stress of about 1 GPa, and aged them: it put a vacancy (neutral, and +2) or a proton at each O, or a hydride beside each metal atom, relaxed, undid that and relaxed again, and kept any form that was over 0.04 eV lower with no O–O or metal–metal bond. A wider search can still find lower ones. A sputtered or ALD film isn't made so, and its structure may differ.", "known_errors": "An initial-state shift can have the wrong sign beside a defect: in our first 450 or so defects, r²SCAN's hole added 0.4 to 1.0 eV at a hydroxyl, and took 0.3 to 1.0 eV from a metal with trapped electrons, 0.2 ± 0.1 from a hydride's metal and 0.1 ± 0.2 from an O beside a vacancy. Beside a charged defect that was alone, with no free carriers, the shifts would be roughly 0.2 eV higher for each positive charge and lower for each negative one, which can be 100% of them, and that isn't added. The few drawn atoms leave the zero of the shifts with a hole unsure by about 0.04 eV, or 8% of a shift of 0.5 eV. In five defects' cells, a cutoff of 600 eV or four k-points moved r²SCAN's shifts by at most 0.01 eV, or 2% of their mean size. Between gases, such shifts were within about 5% of those of PySCF with all electrons, though each metal had only two or three gases. No larger cell was tried, and no second code has repeated a film.", "lab_check": "Against hydroxyls' measured O 1s shifts in eight crystalline hydroxides and oxyhydroxides, r²SCAN's were 14% (0.16 eV) off on average, mostly too small, which passes our bar of 25%. LAK's and HSE06's were 12% off. In amorphous InGaZnO₄, ZnGa₂O₄ and ZnAl₂O₄, seven separations of O 1s from a metal's line, less the same in that metal's own oxide, were 92% (0.23 eV) off in r²SCAN, which misses that bar, though the sources themselves scatter by 0.1 to 0.3 eV. The shifts of metal–metal bonds in GaSe and InSe had the right sign and were 33% too small, but are too few for a test. No shift at a vacancy or a hydride was checked.", "series": "XPS shifts: single H atoms in oxygen vacancies in amorphous Ga–Zn oxide (Ga:Zn = 1:5)", "cell": {"name": "cell 2, site 108", "atoms_with_no_defect": "Ga12 Zn60 O78", "side_Å": 12.43, "film's_density_g/cm³": 5.27}, "charge": "−1", "hydrogen_is": "H on metal", "metals_about_the_vacant_site_in_the_perfect_film": "Zn4", "atoms_within_4_Å_of_the_defect_or_described_below,_by_their_numbers_in_this_cell,_xyz_in_Å": "the vacant site: -0.23 0.00 0.45; H 149: 0.00 0.00 0.00; Zn 43: -1.02 1.53 0.08; Zn 16: -0.99 -1.51 -0.04; Zn 69: 1.75 0.06 -0.58; O 100: -1.93 1.35 1.71; O 108: -1.88 -1.60 1.73; Zn 20: -0.35 -1.02 2.93; O 117: 1.41 -0.27 2.67; O 132: 1.38 0.93 -2.29; O 77: -2.13 -1.31 -1.54; O 90: 2.35 -1.77 -1.10; O 148: -0.70 2.82 -1.23; O 93: 2.83 1.26 0.70; O 81: -0.05 -3.21 -0.04; Zn 63: -3.38 -0.24 1.39; Zn 27: 2.04 1.48 2.76; Zn 17: -1.19 1.39 3.67; Zn 13: 0.86 2.87 -2.39; Zn 14: 1.10 -3.48 1.51; Zn 56: 1.20 -3.34 -1.58; O 123: 0.43 2.46 3.39; Zn 48: -3.80 -0.29 -1.11; O 146: 0.49 -2.75 3.18; Ga 5: -1.52 -2.01 -3.07; Zn 28: -5.12 1.37 0.58", "about_this_form": ["A wider search in r²SCAN has since found a lower form at this site and charge.", "The perfect film here is a lower form of the cell, to which the search for this defect led, though the drawn atoms are the first form's.", "Its H is bonded as at charge +1, and metals nearby trap the two further electrons. Except in Ga-rich films with no In, such forms nearly always lie over their site's form at +1 in HSE06, even with the Fermi level at the conduction edge."], "atoms": [{"line": "O 1s of atom 117", "is": "the most changed O within 4 Å", "neighbours_(and_how_many_O_each_metal_has)": "Zn at 1.86 Å (4 O), Zn at 1.90 Å (4 O), Zn at 1.93 Å (4 O)", "from_the_defect_Å": 2.78, "in_the_perfect_film": "Zn at 1.84 Å (4 O), Zn at 1.86 Å (4 O), Zn at 1.92 Å (5 O)", "moved_from_there_Å": 0.25, "initial-state_shift_in_r²SCAN_eV": -0.51, "of_which_the_change_from_the_perfect_film_eV": 0.41, "shift_with_the_hole_eV": {"r²SCAN": -0.6, "LAK": -0.59, "HSE06": -0.64}}, {"line": "Zn 2p of atom 16", "is": "the nearest metal to an H on metal", "neighbours": "O at 1.89, 1.93 and 1.99 Å; H at 1.81 Å; nearest metal Zn at 3.01 Å", "from_the_defect_Å": 1.76, "in_the_perfect_film": "O at 1.91, 1.93, 1.97 and 2.05 Å; nearest metal Zn at 2.83 Å", "moved_from_there_Å": 0.22, "initial-state_shift_in_r²SCAN_eV": 0.66, "of_which_the_change_from_the_perfect_film_eV": 0.83, "shift_with_the_hole_eV": {"r²SCAN": 0.32, "LAK": 0.31, "HSE06": 0.29}}, {"line": "Zn 2p of atom 63", "is": "a metal with a share of the trapped electrons", "neighbours": "O at 2.02, 2.06 and 2.17 Å; nearest metal Zn at 2.51 Å", "from_the_defect_Å": 3.29, "in_the_perfect_film": "O at 1.94, 1.96, 1.98 and 2.03 Å; nearest metal Zn at 2.85 Å", "moved_from_there_Å": 0.98, "s_electrons_gained_in_r²SCAN": 0.09, "initial-state_shift_in_r²SCAN_eV": 0.62, "of_which_the_change_from_the_perfect_film_eV": 0.6, "shift_with_the_hole_eV": {"r²SCAN": -0.1, "LAK": -0.1, "HSE06": -0.23}}, {"line": "Zn 2p of atom 28", "is": "a metal with a share of the trapped electrons", "neighbours": "O at 1.97, 1.97 and 2.01 Å; nearest metal Zn at 2.51 Å", "from_the_defect_Å": 5.08, "in_the_perfect_film": "O at 1.94, 1.94, 1.98 and 2.03 Å; nearest metal Zn at 2.93 Å", "moved_from_there_Å": 0.2, "s_electrons_gained_in_r²SCAN": 0.05, "initial-state_shift_in_r²SCAN_eV": 0.13, "of_which_the_change_from_the_perfect_film_eV": 0.58, "shift_with_the_hole_eV": {"r²SCAN": -0.49, "LAK": -0.53, "HSE06": -0.61}}], "other_atoms_within_4_Å": {"columns": "the atom (and its neighbours), its distance from the defect in Å, its initial-state shift in r²SCAN, and the change in that from the perfect film, in eV", "rows": ["Zn 43 (2 O and 1 H, was 3 O) 1.75 1.46 0.96", "Zn 69 (3 O and 1 H, was 4 O) 1.84 0.82 0.78", "O 100 (GaZn3, was Zn4) 2.51 -0.10 -0.11", "O 108 (Zn4) 2.63 0.53 0.34", "Zn 20 (4 O, was 5 O) 2.69 0.05 0.24", "O 132 (Zn4) 2.83 -0.27 -0.09", "O 77 (GaZn2) 2.94 -0.13 -0.03", "O 90 (Zn4) 3.14 0.25 0.12", "O 148 (GaZn2) 3.16 0.19 0.30", "O 93 (GaZn3) 3.18 0.44 0.26", "O 81 (Zn4) 3.21 0.25 0.11", "Zn 27 (4 O) 3.56 0.02 0.16", "Zn 17 (4 O, was 3 O) 3.63 0.06 -0.49", "Zn 13 (5 O, was 4 O) 3.83 0.10 0.04", "Zn 14 (4 O) 3.88 -0.14 -0.03", "Zn 56 (4 O) 3.88 -0.08 0.06", "O 123 (Zn4) 3.89 0.07 -0.08", "Zn 48 (3 O, was 4 O) 3.90 -0.01 0.58", "O 146 (Zn4, was Zn5) 3.94 -0.51 -0.10", "Ga 5 (4 O) 3.97 0.08 0.07"]}, "initial-state_shifts_in_r²SCAN_of_the_cell's_77_O": {"mean_change_from_the_perfect_film_of_the_11_within_4_Å_eV": 0.1, "greatest_eV": {"here": 0.85, "at_the_same_sites_in_the_perfect_film": 0.82}, "number_over_+0.8_eV": {"here": 1, "at_the_same_sites_in_the_perfect_film": 1}}, "rough_addition_to_the_shifts_beside_the_defect_if_it_were_alone,_with_no_background_or_free_carriers,_as_a_point_charge_in_the_film's_calculated_static_permittivity_eV": -0.25, "mean_seconds_for_one_hole_on_16_vCPUs,_with_the_last_two_starting_from_r²SCAN's_orbitals": {"the start in PBEsol": 193, "r²SCAN": 228, "LAK": 272, "HSE06": 2034}, "run_times": ["r²SCAN ground state, with core levels and field gradients, in VASP, 2 runs (150 atoms): 549 to 596 s each on 16 vCPUs (AMD EPYC).", "single points with a core hole in r²SCAN, then LAK, then HSE06, in VASP, 4 runs (150 atoms): 2,259 to 3,110 s each on 16 vCPUs (AMD EPYC, Intel Xeon).", "LAK ground state, with core levels and field gradients, in VASP (150 atoms): 609 s on 16 vCPUs (AMD EPYC).", "HSE06 ground state, with core levels and field gradients, in VASP (150 atoms): 2,644 s on 16 vCPUs (AMD EPYC)."]}